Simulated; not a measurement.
{"formula": "Ce2ZrTiN5", "space_group": "Cmc2_1", "property": "magnetic ground state among collinear orders", "method": {"name": "r²SCAN", "program": "dft", "known_error": "On compounds of Ce, Yb and the actinides in our tests, it told rightly whether a magnet has a net moment or is an antiferromagnet in 29 of 41, and gave moments to 30 of 43 that have no magnetic order. Its competing phases and elements may have used any of our builds. Put on one zero, their energies agreed within 0.13 meV per atom in nine of ten, but about one magnetic run in fifty ended in another state."}, "notes": ["The moments are spins alone, and a site's is that within a sphere whose radius is about 0.4 of its atom's shortest bond.", "A label such as Ce1 counts that element's sites, in the structure's order.", "r²SCAN leaves the 4f electron of trivalent Ce at the Fermi level, which can make an insulator a metal. A partly filled 4f shell has several states in r²SCAN, and a calculation can end in one that is up to 0.1 eV per atom above the lowest.", "r²SCAN can give a metal moments that are too large, or that the real one lacks, and can choose the wrong order.", "The moment on Ce is the spin alone, without the orbital moment, which opposes the spin and is usually larger."], "caution": "Some of these results are doubtful; see the notes after them.", "values": {"magnetic_order": "antiferromagnetic", "kind_of_order_is_decided_in_this_method": false, "net_moment_μB_per_formula_unit": 0.0, "site_moments_μB": {"Ce1": [0.43, -0.43], "Ce2": [0.41, -0.41]}, "list_of_orders": [{"order": "the ground state's order (spins opposed in none of the Ce1–Ce2 pairs at 3.53 Å, all at 3.88 Å, none at 4.29 Å, none at 4.89 Å and none at 5.46 Å)", "energy_meV_per_magnetic_atom": -1.9}, {"order": "spins opposed in all of the Ce1–Ce2 pairs at 3.53 Å, all at 3.88 Å, none at 4.29 Å, all at 4.89 Å and none at 5.46 Å", "energy_meV_per_magnetic_atom": -1.3}, {"order": "spins opposed in half of the Ce1–Ce2 pairs at 3.53 Å, half at 3.88 Å, half at 4.29 Å, half at 4.89 Å and half at 5.46 Å", "energy_meV_per_magnetic_atom": -0.5}, {"order": "parallel spins", "energy_meV_per_magnetic_atom": 0}, {"order": "spins opposed in all of the Ce1–Ce2 pairs at 3.53 Å, all at 3.88 Å, all at 4.29 Å, all at 4.89 Å and all at 5.46 Å", "energy_meV_per_magnetic_atom": 1.0}]}, "structure": {"cell": {"a": 3.383, "b": 13.527, "c": 10.456}, "sites": [["Ce", "4a", 0, 0.1122, 0], ["Ce", "4a", 0, 0.1392, 0.4089], ["Zr", "4a", 0, 0.2153, 0.692], ["Ti", "4a", 0, 0.4827, 0.224], ["N", "4a", 0, 0.0532, 0.6459], ["N", "4a", 0, 0.2804, 0.0381], ["N", "4a", 0, 0.3085, 0.3181], ["N", "4a", 0, 0.375, 0.6825], ["N", "4a", 0, 0.4938, 0.9044]], "relaxed_in": "r²SCAN", "starting_structure": "a calculated one from the Alexandria database"}, "ground_state": {"method": "r²SCAN", "program": "dft", "energy_above_hull_meV_per_atom": 36}, "notes_on_the_results": {"notes": ["By their coarse meshes of k-points, the list's energies can be several meV off.", "The magnetic order is undecided, since the lowest states are too close to rank with confidence. One of them has a net moment of 0.5 μB per formula unit, and the values are for another. Spins are parallel out to 3.53 Å, and opposed in all of the Ce1–Ce2 pairs at 3.88 Å and in none at 4.29 Å. The spins form (010) layers 3.4 Å apart, two up and two down. The pairs that N bridges at over 140° are Ce–N–Ce at 4.89 Å (155°) and 5.46 Å (174°), all parallel.", "This is the lowest state found from 15 collinear starts. The list's distances and energies, per Ce, are from rougher runs with fewer k-points, on the structure relaxed from parallel spins. With the full k-points, and relaxed only where that promised a gain, this state lies 1.7 meV per Ce below parallel spins. Relaxing this order promised next to no gain, so its structure is the one to which the parallel start relaxed. The list leaves out further states, from +0.4 up."]}}